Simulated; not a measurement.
{"formula": "Pt2CuZn", "space_group": "Fm-3m", "property": "orbital make-up of the electronic states", "method": {"name": "r²SCAN, with Löwdin's projections of the states", "program": "our DFT code", "known_error": "In our tests on 61 crystals, our DFT code and VASP agreed within 0.05 eV on a centre and 1 point on a share nine times in ten, but another choice of orbitals often changes a share by 10 to 60% of itself, and typically moves a centre by 0.1 eV, or by 0.3 for an early metal's d and 0.7 for a metal's p."}, "notes": ["Our DFT code projects the states on free atoms' orbitals, made orthogonal by Löwdin's method, and our own script averages over energy, so counts and shares are approximate.", "A shell's centre is the mean energy of the middle 80% of its filled states, over all its element's atoms, and its marks are the means around their 10% and 90% points. Its count includes its share of the bonds, so a formally empty shell has one too.", "In our tests against measurement (in arXiv:1505.05245 and arXiv:2007.11150), r²SCAN put the d states of Zn and Cd 1.6 to 3.2 eV too high.", "Energies are from the Fermi level, and states are counted down to −12 eV, or −17 for Zn 3d. A shell may have gaps between its marks, so its centre is a mean and needn't be a level. Weight in a distant band can pull a mark far out, and the centre too.", "Densities of states are of both spins, and are converged to about 5%, except beside narrow peaks and in dips. Those at the Fermi level are averaged over about 0.1 eV, so beside a steep edge they take in its tail.", "These states are calculated without spin–orbit coupling, which would split Pt 5d."], "caution": "Some of these results are doubtful; see the notes after them.", "values": {"filled_shells": {"Pt 5d": {"electrons_per_atom": 9.3, "centre_eV": -3.16, "lower_mark_eV": -5.7, "upper_mark_eV": -1.0}, "Cu 3d": {"electrons_per_atom": 9.8, "centre_eV": -2.37, "lower_mark_eV": -4.3, "upper_mark_eV": -1.0}, "Zn 3d": {"electrons_per_atom": 10.0, "centre_eV": -7.22, "lower_mark_eV": -7.5, "upper_mark_eV": -5.8}}, "states_at_the_fermi_level_per_eV_per_atom": 0.16, "mean_states_per_eV_per_atom_in_ranges_from_the_fermi_level": {"−1.5 to 0 eV": 0.92, "−0.3 to 0 eV": 0.18, "0 to 0.3 eV": 0.15, "0 to 1.5 eV": 0.28}, "shares_at_the_fermi_level_percent": {"Pt 5d": 33, "Cu 3d": 20, "Zn 3d": 1, "the rest": 46}, "states_at_the_fermi_level_per_eV_per_atom_of_its_element": {"Pt 5d": 0.1, "Cu 3d": 0.13, "Zn 3d": 0.008}}, "structure": {"cell": {"a": 6.029}, "sites": [["Pt", "8c", 0.25, 0.25, 0.25], ["Cu", "4a", 0, 0, 0], ["Zn", "4b", 0.5, 0.5, 0.5]], "relaxed_in": "r²SCAN", "starting_structure": "a calculated one from the Open Quantum Materials Database"}, "ground_state": {"method": "r²SCAN", "program": "our DFT code", "energy_above_hull_meV_per_atom": 1, "magnetic_order": "none"}, "notes_on_the_results": {"notes": ["Within 1.5 eV of the Fermi level the density of states, per eV and atom and averaged over about 0.1 eV, is highest (1.88) at −0.80 eV. It stays above half of that from −1.28 to −0.63 eV. Within 1.5 eV of the Fermi level it is lowest (0.15) at +0.25 eV.", "The rest of the states lies in shells that aren't named, such as most elements' outer s, or in no orbital, as between the atoms. At the Fermi level it is so large that the named shells are a poor description. Most metals' empty p shells aren't projected on, so their neighbours' counts and shares take in part of that weight.", "The remaining notes are on the crystal's structure and ground state.", "The crystal's relaxation began in space group Pmmn with 8 atoms in the primitive cell, and ended within 0.03 Å of the higher symmetry of space group Fm-3m."]}, "run_times": {"this_property": ["Our DFT code, r²SCAN single point with density of states (4 atoms, 10×10×10 k-mesh, 19×19×19 k-mesh for the density of states): 17 s on 4 vCPUs (Intel Xeon)."]}}